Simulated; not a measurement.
{"formula": "SrAl3Ge3", "space_group": "R-3", "property": "orbital make-up of the electronic states", "method": {"name": "r²SCAN, with Löwdin's projections of the states", "program": "our DFT code", "known_error": "In our tests on 61 crystals, our DFT code and VASP agreed within 0.05 eV on a centre and 1 point on a share nine times in ten, but another choice of orbitals often changes a share by 10 to 60% of itself, and typically moves a centre by 0.1 eV, or by 0.3 for an early metal's d and 0.7 for a metal's p."}, "notes": ["Our DFT code projects the states on free atoms' orbitals, made orthogonal by Löwdin's method, and our own script averages over energy, so counts and shares are approximate.", "A shell's centre is the mean energy of the middle 80% of its filled states, over all its element's atoms, and its marks are the means around their 10% and 90% points. Its count includes its share of the bonds, so a formally empty shell has one too.", "Energies are from the Fermi level, and states are counted down to −17 eV. A shell may have gaps between its marks, so its centre is a mean and needn't be a level. Weight in a distant band can pull a mark far out, and the centre too.", "Densities of states are of both spins, and are converged to about 5%, except beside narrow peaks and in dips. Those at the Fermi level are averaged over about 0.1 eV, so beside a steep edge they take in its tail.", "The rest of the states lies in shells that aren't named, such as most elements' outer s, or in no orbital, as between the atoms. Most metals' empty p shells aren't projected on, so their neighbours' counts and shares take in part of that weight.", "The empty d shell of Sr is projected on for the shares, and not for the counts.", "The d shell of Sr is wide enough to take in part of the neighbours' states, so its weight at the Fermi level can be too high."], "values": {"filled_shells": {"Al 3p": {"electrons_per_atom": 1.9, "centre_eV": -4.06, "lower_mark_eV": -9.2, "upper_mark_eV": -0.9}, "Ge 4s": {"electrons_per_atom": 1.4, "centre_eV": -7.89, "lower_mark_eV": -10.0, "upper_mark_eV": -3.2}, "Ge 4p": {"electrons_per_atom": 3.2, "centre_eV": -2.15, "lower_mark_eV": -4.9, "upper_mark_eV": -0.4}}, "states_at_the_fermi_level_per_eV_per_atom": 0.31, "mean_states_per_eV_per_atom_in_ranges_from_the_fermi_level": {"−1.5 to 0 eV": 0.55, "−0.3 to 0 eV": 0.38, "0 to 0.3 eV": 0.25, "0 to 1.5 eV": 0.12}, "shares_at_the_fermi_level_percent": {"Ge 4p": 75, "Al 3p": 14, "Sr 4d": 6, "Ge 4s": 2, "the rest": 4}, "states_at_the_fermi_level_per_eV_per_atom_of_its_element": {"Sr 4d": 0.13, "Al 3p": 0.1, "Ge 4s": 0.012, "Ge 4p": 0.55}}, "structure": {"cell": {"a": 7.154, "c": 23.106}, "sites": [["Sr", "6c", 0, 0, 0.1661], ["Al", "18f", 0.0007, 0.3358, 0.6294], ["Ge", "18f", 0.0014, 0.3286, 0.4094]], "relaxed_in": "r²SCAN", "starting_structure": "a calculated one from the Alexandria database"}, "ground_state": {"method": "r²SCAN", "program": "our DFT code", "energy_above_hull_meV_per_atom": 81, "magnetic_order": "none"}, "notes_on_the_results": {"notes": ["Within 1.5 eV of the Fermi level the density of states, per eV and atom and averaged over about 0.1 eV, is highest (0.76) at −0.80 eV. It stays above half of that from −2.58 to −0.18 eV, which reaches beyond those 1.5 eV. Within 1.5 eV of the Fermi level it is lowest (0.012) at +1.00 eV."]}, "run_times": {"this_property": ["Our DFT code, r²SCAN single point with density of states, 2 runs (14 atoms, 6×6×6 k-mesh, 11×11×11 k-mesh for the density of states): 51 to 60 s each on 16 vCPUs (Intel Xeon).", "Of these, the runs added for the analysis of the shells (methods run: r²SCAN) used 14 vCPU-minutes.", "Of these, the runs added for the analysis of the Fermi level (methods run: r²SCAN) used 16 vCPU-minutes.", "A calculation may also rest on runs that weren't added for it."]}}